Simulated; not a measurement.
{"formula": "BiRhTe", "space_group": "P2_1/c", "property": "optical response and colour of a metal", "method": {"name": "r²SCAN", "program": "dft", "known_error": "In our tests on 21 metals, its reflectance near 633 nm missed the measured one by 4 percentage points in the median, but by 19 to 28 in copper, TiN and AuAl₂, and in an earlier test by 38 in VN."}, "notes": ["The spectrum is that of independent particles, without local fields or spin–orbit coupling. The free electrons' damping isn't calculated, but taken as 0.1 eV. The transitions between bands are smeared by 0.1 eV, and their lifetimes, which would smooth peaks and dips, are left out.", "A reflectance is a flat surface's at normal incidence, and the colour is that of its mirror reflection in daylight. They and ε are means over polarisations. The film is free-standing and has that mean ε, and the sunlight is AM1.5G. The sphere is far smaller than the wavelength, and a value for a range is a mean over photon energy.", "The lowest plasmon is taken as the first energy at which ε₁ rises through zero with an ε₂ under 2, or under 5 if that zero is sharp. The strongest peak of energy loss can lie far higher. Over 8 eV ε₁ often grazes zero, so the plasmon can be many eV wide, and another zero could have counted. Its energy hasn't been tested against measurement."], "structure": {"cell": {"a": 6.836, "b": 6.565, "c": 6.847, "beta": 106.83}, "sites": [["Bi", "4e", 0.1386, 0.1389, 0.3622], ["Rh", "4e", 0.258, 0.5052, 0.2538], ["Te", "4e", 0.3557, 0.6327, 0.6416]], "relaxed_in": "r²SCAN", "starting_structure": "a calculated one from the Alexandria database"}, "values": {"unscreened_plasma_energy_of_free_electrons_eV": 2.35, "least_unscreened_plasma_energy_over_polarisations_eV": 2.04, "polarisation_of_plasmon_and_onset": "in the direction in which the crystal conducts best", "lowest_plasmon_eV": 17.48, "interband_onset_eV": null, "reflectance_percent": {"450 nm": 55, "550 nm": 53, "633 nm": 54, "650 nm": 54}, "permittivity_at_633_nm": {"ε1": 11, "ε2": 26}, "interband_ε2": {"0.5 eV": 6.8, "0.75 eV": 12, "1 eV": 20, "1.25 eV": 23, "1.5 eV": 23, "2 eV": 26, "3 eV": 19, "5 eV": 6.9}, "colour_CIELAB": {"L*": 78, "a*": 0, "b*": -1, "C*": 1}, "sunlight_absorbed_by_an_opaque_piece_percent": 48, "daylight_through_a_10_nm_film_percent": 17, "width_of_hyperbolic_range_eV": 0.0, "absorption_of_a_small_sphere_in_water_um2_per_um3": {"400 to 700 nm": 10, "700 to 1350 nm": 3.0}, "mean_interband_ε2_from_800_to_2500_nm": 18}, "ground_state": {"method": "r²SCAN", "program": "dft", "energy_above_hull_meV_per_atom": 6, "magnetic_order": "none"}, "notes_on_the_results": {"notes": ["The free electrons' plasma energy is 2.35 eV (2.5 at 53° from a, 2.4 along b and 2.0 at 36° from c). The plasmon is given for light polarised in the direction in which the crystal conducts best. That polarisation's ε₁ first rises through zero at 0.53 eV, but with an ε₂ of 12 that is too damped to count as a plasmon. The lowest zero that is sharp, or has little loss, is the plasmon at 17.48 eV.", "Up to 8 eV, the mean ε₂ of the transitions between bands has a local peak of 26 at 1.9 eV. For light polarised in the direction in which the crystal conducts best, the ε₂ of the transitions between bands is already over 1 at 0.3 eV, the lowest energy that is looked at, so no onset is given. A clear window, in which it stays under 1 just above the plasmon, is looked for only where the plasmon lies under 5 eV.", "At 633 nm, depending on the polarisation, the reflectance runs from 50 to 56%, a contrast of 5 points by the unrounded values.", "The absorption of a small sphere of it in water has no strong, clear peak between 0.5 and 5 eV, but rises to 76 μm² per μm³ by 5 eV. The sphere's plasmon needs ε₁ near −3.5 and a small ε₂.", "From 5.93 eV to 6.39 eV, ε₁ is negative for one polarisation and positive for another, and that is the widest of several such stretches. But to count as hyperbolic it has to be larger in size than ε₂ in both, and no such range is 0.05 eV wide. Within that stretch it comes nearest at 6.16 eV, where ε is −2.9 + 5.5i at 36° from a and 1.1 + 5.2i at 53° from c.", "The remaining notes are on the crystal's structure and ground state.", "The crystal lies 6 meV per atom above another structure of this formula, one from the Materials Project in space group P2_13."]}, "run_times": {"this_property": ["r²SCAN single point with independent-particle optics (12 atoms, 200 k-points, 200 bands, k·p interpolation between the k-points): 1.7 min on 16 vCPUs (Intel Xeon)."]}}